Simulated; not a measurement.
{"formula": "La12MgGe5", "space_group": "Immm", "property": "orbital make-up of the electronic states", "method": {"name": "r²SCAN, with Löwdin's projections of the states", "program": "our DFT code", "known_error": "In our tests on 61 crystals, our DFT code and VASP agreed within 0.05 eV on a centre and 1 point on a share nine times in ten, but another choice of orbitals often changes a share by 10 to 60% of itself, and typically moves a centre by 0.1 eV, or by 0.3 for an early metal's d and 0.7 for a metal's p."}, "notes": ["Our DFT code projects the states on free atoms' orbitals, made orthogonal by Löwdin's method, and our own script averages over energy, so counts and shares are approximate.", "A shell's centre is the mean energy of the middle 80% of its filled states, over all its element's atoms, and its marks are the means around their 10% and 90% points. Its count includes its share of the bonds, so a formally empty shell has one too.", "Energies are from the Fermi level, and states are counted down to −12 eV, or −17 for La 5d, Ge 4s and Ge 4p. A shell may have gaps between its marks, so its centre is a mean and needn't be a level. Weight in a distant band can pull a mark far out, and the centre too.", "Densities of states are of both spins, and are converged to about 5%, except beside narrow peaks and in dips. Those at the Fermi level are averaged over about 0.1 eV, so beside a steep edge they take in its tail.", "The rest of the states lies in shells that aren't named, such as most elements' outer s, or in no orbital, as between the atoms. Most metals' empty p shells aren't projected on, so their neighbours' counts and shares take in part of that weight.", "The d shell of La is wide enough to take in part of the neighbours' states, so its weight in the filled states and at the Fermi level can be too high.", "The f shell of La is empty in the free atom, so its count is mixed in from other states, and its weight in the filled states and at the Fermi level depends much on the projection."], "caution": "The crystal's structure or ground state is in some doubt; see the notes after the results.", "structure": {"cell": {"a": 10.102, "b": 10.419, "c": 10.889}, "sites": [["La", "8l", 0, 0.1987, 0.2653], ["La", "8m", 0.2942, 0, 0.1781], ["La", "8n", 0.2332, 0.3237, 0], ["Mg", "2a", 0, 0, 0], ["Ge", "2c", 0.5, 0.5, 0], ["Ge", "4h", 0, 0.3723, 0.5], ["Ge", "4j", 0.5, 0, 0.3838]], "relaxed_in": "r²SCAN", "starting_structure": "a calculated one from the Alexandria database"}, "values": {"filled_shells": {"La 5d": {"electrons_per_atom": 2.2, "centre_eV": -1.32, "lower_mark_eV": -4.1, "upper_mark_eV": -0.2}, "La 4f": {"electrons_per_atom": 0.1, "centre_eV": -1.09, "lower_mark_eV": -3.2, "upper_mark_eV": -0.2}, "Ge 4s": {"electrons_per_atom": 1.3, "centre_eV": -8.14, "lower_mark_eV": -9.5, "upper_mark_eV": -6.3}, "Ge 4p": {"electrons_per_atom": 2.8, "centre_eV": -2.12, "lower_mark_eV": -3.5, "upper_mark_eV": -0.9}}, "states_at_the_fermi_level_per_eV_per_atom": 0.86, "mean_states_per_eV_per_atom_in_ranges_from_the_fermi_level": {"−1.5 to 0 eV": 0.85, "−0.3 to 0 eV": 0.84, "0 to 0.3 eV": 1.05, "0 to 1.5 eV": 1.39}, "shares_at_the_fermi_level_percent": {"La 5d": 76, "La 4f": 7, "Ge 4p": 6, "Ge 4s": 1, "the rest": 10}, "states_at_the_fermi_level_per_eV_per_atom_of_its_element": {"La 5d": 0.99, "La 4f": 0.088, "Ge 4s": 0.021, "Ge 4p": 0.19}}, "ground_state": {"method": "r²SCAN", "program": "our DFT code", "energy_above_hull_meV_per_atom": 98, "magnetic_order": "ferromagnetic", "kind_of_order_is_decided_in_this_method": false}, "notes_on_the_results": {"notes": ["Within 1.5 eV of the Fermi level the density of states, per eV and atom and averaged over about 0.1 eV, is highest (2.57) at the upper end of that range. Within 1.5 eV of the Fermi level it is lowest (0.59) at −0.80 eV.", "The remaining notes are on the crystal's structure and ground state.", "The magnetic order is undecided, since the lowest states are too close to rank with confidence. DFT often gives a metal weak moments that the real one lacks, so this one's may not be real."]}, "run_times": {"this_property": ["Our DFT code, r²SCAN single point with density of states, 2 runs (18 atoms, 9×9×9 k-mesh for the density of states, spin-polarised): 3.6 min (5×5×5 k-mesh) and 11 min (8×8×8 k-mesh) on 16 vCPUs (Intel Xeon)."]}}